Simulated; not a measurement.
{"formula": "Cs2RbLaBr6", "space_group": "P2_1/c", "property": "spin–orbit splittings at the band edges", "method": {"name": "r²SCAN with spin–orbit coupling", "program": "dft", "known_error": "In our tests on 11 semiconductors with no atom heavier than tellurium, r²SCAN's split-off energies were typically 5% under the measured ones (in Carrier and Wei, arXiv:cond-mat/0403409), while its gaps are usually too narrow, and its spin splittings have had only one test against measurement (Sakano et al., arXiv:1205.3005)."}, "notes": ["The bands, and so the gap, were made self-consistent with spin–orbit coupling, with no atom moved.", "The crystal has an inversion, which with time reversal keeps every level twofold, so no band's spins are split.", "Coordinates of k are in the reciprocal axes of the conventional cell.", "The remaining notes are on the crystal's structure and ground state.", "The gap of a halide in r²SCAN+rVV10 is typically 25 to 35% too narrow, by our tests."], "values": {"r²SCAN_gap_without_the_coupling_eV": 4.68, "r²SCAN_gap_with_the_coupling_eV": 4.53, "valence_top_at": "zone-boundary point k = (0, 0.5, 0.5)", "conduction_bottom_at": "zone-boundary point k = (0.5, 0, 0)", "valence_spin_splitting_meV": 0, "valence_spin_splitting_coefficient_α_eV_Å": 0, "conduction_spin_splitting_meV": 0, "conduction_spin_splitting_coefficient_α_eV_Å": 0}, "structure": {"cell": {"a": 7.977, "b": 8.901, "c": 14.187, "beta": 122.86}, "sites": [["Cs", "4e", 0.2159, 0.0843, 0.7514], ["Rb", "2a", 0, 0, 0], ["La", "2d", 0.5, 0, 0.5], ["Br", "4e", 0.148, 0.1708, 0.4544], ["Br", "4e", 0.2816, 0.7137, 0.4456], ["Br", "4e", 0.3686, 0.0321, 0.2643]], "relaxed_in": "r²SCAN+rVV10", "starting_structure": "a calculated one from the Alexandria database"}, "ground_state": {"method": "r²SCAN+rVV10", "program": "dft", "energy_above_hull_meV_per_atom": 38, "magnetic_order": "none"}, "notes_on_the_results": {"notes": ["Without the coupling, neither edge is a threefold level that lies clear of the other bands, so no split-off energy is given."]}, "run_times": {"this_property": ["r²SCAN single point (20 atoms, 12 k-points): 17 s on 4 vCPUs (Intel Xeon).", "r²SCAN single point (20 atoms, 60 k-points): 16 s on 16 vCPUs (Intel Xeon).", "r²SCAN single point with band energies, 2 runs (20 atoms, 12 k-points): 22 s (bands at 42 k-points) and 42 s (bands at 57 k-points) on 16 vCPUs (Intel Xeon).", "r²SCAN+SOC single point with band energies (20 atoms, 12 k-points, with a search for the band edges over many further k-points): 36 s on 16 vCPUs (Intel Xeon).", "Together these used 32 vCPU-minutes."]}}